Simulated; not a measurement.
{"formula": "WMoF6", "space_group": "R-3", "property": "surface energy and band edges", "of": {"face": "(0 1 -1 2)", "terminations": ["half a plane of F, with 2 F at 1.37 Å and WMo at 1.92 Å beneath it as cut", "half a plane of F, with 2 F at 1.37 Å and WMo at 1.92 Å beneath it as cut"]}, "method": {"name": "r²SCAN+U (U = 3 eV on W and 2.7 eV on Mo) on a slab, with HSE06 for the band edges that are marked so", "program": "dft", "known_error": "Magnets with a gap are untested, and on ten faces of other crystals ionisation energies were on average 0.8 eV too low in r²SCAN and 0.4 eV off in HSE06, and up to 1.7 and 1.1 too low. No slab in those tests had a U."}, "notes": ["The slab was started in the crystal's magnetic order, and no other was tried at the face.", "The band edges are the crystal's own, and leave out the face's states in the gap, which either side may hold.", "The moments are sizes, for each element's outermost atoms, however deep those lie. Each is within a sphere whose radius is about 0.4 of its atom's shortest bond, so a change in that bond at the face changes the value by that alone.", "The cut leaves half of one plane on each side, and a face that ends in a whole plane can have very different values.", "The cut breaks 6.7 Mo–F (2.06 Å) bonds per nm², for the two new faces together.", "The slab's two sides end in the same planes, but their atoms may lie differently, so its energy and stress are their means, and any pair of numbers has one for each.", "With a U, the d or f electrons at a face may have several states, and no other was sought.", "The slab is bare and stoichiometric. A learned potential (PET-OMat) chose its cut and starting positions, from which r²SCAN+U relaxed it, with its middle held. A reconstruction may have been missed.", "The remaining notes are on the crystal's structure and ground state.", "The gap in r²SCAN+U may be too narrow, but a U on Mo or W can also open a gap in a crystal that is really a metal.", "The magnetic orders were compared without spin–orbit coupling, which is strong on W, and can change which is lowest.", "r²SCAN+U can choose the wrong magnetic order, or give one to a crystal that really has none."], "caution": "Some of these results are doubtful; see the notes after them.", "values": {"mean_surface_energy_J_per_m2": 0.83, "ionisation_energy_eV": [6.31, 6.2], "electron_affinity_eV": [2.5, 2.39], "ionisation_energy_hse06_eV": [5.85, 5.68], "electron_affinity_hse06_eV": [2.66, 2.49], "filled_surface_states_above_valence_top_eV": 0.19, "empty_surface_states_below_conduction_bottom_eV": 2.09, "mean_tensile_surface_stress_averaged_over_directions_N_per_m": 0.5, "outer_atoms_move_out_from_slab_middle_A": [{"F": -0.67}, {"F": -0.19}], "moment_within_spheres_of_topmost_atoms_μB": [{"Mo": 1.71, "W": 1.47}, {"Mo": 2.25, "W": 0.83}], "their_moment_within_spheres_in_the_crystal_μB": [{"Mo": 1.74, "W": 1.51}, {"Mo": 1.74, "W": 1.51}]}, "structure": {"cell": {"a": 5.159, "c": 14.804}, "sites": [["W", "3a", 0, 0, 0], ["Mo", "3b", 0, 0, 0.5], ["F", "18f", -0.0006, 0.3571, 0.2493]], "relaxed_in": "r²SCAN+U (U = 3 eV on W and 2.7 eV on Mo)", "starting_structure": "a calculated one from the Alexandria database", "slab": {"atoms": 80, "thickness_A": 19.1, "surface_cell": {"a": 5.76, "b": 10.32, "gamma": 90.0}}}, "ground_state": {"method": "r²SCAN+U", "program": "dft", "energy_above_hull_meV_per_atom": 0, "magnetic_order": "ferrimagnetic"}, "notes_on_the_results": {"notes": ["Relaxing forms new Mo–F bonds of 2.17 Å in place of severed ones, and doubles the face's cell.", "It moves F atoms by up to 2.0 Å, so the values are of a face that has rearranged, and may no longer end as it was cut.", "The values leave out spin–orbit coupling, which takes the crystal's gap from 3.81 to 3.63 eV, and can move both band edges.", "Another cut of this face gives 0.83 J/m², as the mean of its two sides."]}, "run_times": {"this_property": ["The learned potential PET-OMat, first guess at the structure, which DFT may not use (8 atoms): 9 s on 4 vCPUs (AMD EPYC).", "The learned potential PET-OMat, screening and relaxations of candidate slabs, 3 runs (at most 96 atoms): from 1.8 min (1 face) to 13 min (14 faces) on 16 vCPUs (AMD EPYC), summing to 17 min.", "r²SCAN+U single point, 14 runs (spin-polarised): from 7 s (16 atoms, 60 k-points) to 1.9 min (80 atoms, 8 k-points, cell with vacuum) on 16 vCPUs (AMD EPYC), summing to 11 min.", "r²SCAN+U single point, 2 runs (8 atoms, spin-polarised): 14 s (108 k-points) and 17 s (112 k-points) on 4 vCPUs (AMD EPYC).", "r²SCAN+U relaxation in a fixed cell, 8 runs (spin-polarised, cell with vacuum): from 58 s (24 atoms, 12 k-points, 10 steps) to 2.8 min (80 atoms, 6 k-points, 7 steps) on 16 vCPUs, summing to 15 min.", "r²SCAN+U single point with band energies, 4 runs (spin-polarised, cell with vacuum): from 85 s (48 atoms, 12 k-points, bands at 29 k-points) to 4.1 min (80 atoms, 8 k-points, bands at 22 k-points) on 16 vCPUs (AMD EPYC), summing to 11 min.", "r²SCAN+U single point with band energies (8 atoms, 4×4×4 k-mesh, bands at 1 k-point, spin-polarised): 9 s on 4 vCPUs (AMD EPYC).", "HSE06 single point with band energies (8 atoms, 4×4×4 k-mesh, bands at 2 k-points, spin-polarised): 18 s on 16 vCPUs (AMD EPYC).", "PBEsol+U single point (8 atoms, 25 k-points, spin-polarised): 4 s on 4 vCPUs (AMD EPYC).", "HSE06 single point (8 atoms, 4×4×4 k-mesh, spin-polarised): 25 s on 16 vCPUs (AMD EPYC).", "HSE06 single point, 3 runs (spin-polarised, cell with vacuum): from 86 s (24 atoms, 9 k-points) to 4.5 min (48 atoms, 6 k-points) on 16 vCPUs (AMD EPYC), summing to 9.5 min.", "Together these used 17 vCPU-hours.", "These runs were for 4 cuts of its faces together."]}}